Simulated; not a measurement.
{"material": "amorphous Hf₂Ta₂O₉ on GaN", "family": "amorphous insulators on GaN and silicon carbide", "design": {"channel": "GaN", "host": "Hf", "guest": "Ta", "share": 0.5, "nitrogen": 0}, "what": "one cell of amorphous Hf₂Ta₂O₉", "formula": "Hf16Ta16O72", "method": "Quenched from the melt with the learned potential PET-MAD, which also gave the vibrations, and relaxed with its cell in r²SCAN (our DFT code). The gap with vibrations is from one snapshot, so its difference from the gap at rest is noisy. A gap is at Γ. It passes over one filled level for every 20 anions, and up to as many empty ones that are spread over fewer than ten atoms. The optical permittivity is from r²SCAN in VASP.", "check_against_measurements": {"summary": "Barriers for holes were compared with 18 photoemission values from three groups, mostly of simple oxides on GaN. A change of insulator within one group's values was 0.63 eV off, against 1.03 eV for predicting no change, but among the metal oxides alone it was hardly better than predicting no change. Barriers for electrons failed the same check (1.6 eV off, no better than no change), and oxynitrides, the interface's own dipole and the other properties are unchecked.", "properties": {"barrier for holes": {"bar": "missed, with an error in a change of 0.63 eV, where 0.5 was allowed and predicting no change gives 1.03", "least_change_taken_as_resolved": "0.65 eV"}}, "failed": {"barrier for electrons": "an error in a change of 1.63 eV, against a bar of 0.50 and 1.60 for predicting no change"}}, "known_limit": "Against 12 measured cases on GaN and SiC, ten of this method's conduction edges were within about 0.8 eV, as often high as low. MgO's was about 3 eV too low, and that of an oxide of Al and Ti 1.5 eV too high. So a change in the barrier for electrons between insulators was no better than predicting none.", "caveats": ["By our own rule, a cell is partly crystallised if its cations' strongest Bragg peak is over half a perfect crystal's. Glassy ones have 0.15 to 0.4 of it, and some lie between.", "The hybrid's gaps of these glasses can miss those of real films by about 2 eV either way. Silica's is 9.9 eV against a measured 8.9 (Afanas'ev and Stesmans, 2000), and MgO's barriers on GaN are 2.3 eV for holes and 0.1 for electrons, against a measured 1.2 and 2.8 (Supardan and colleagues, 2019)."], "quench_ps": 14.1, "partly_crystallised": false, "density_g_cm3": 7.353, "optical_permittivity_zz": 3.821, "gap_ev": {"r2scan": 4.418, "hse06": 5.244, "dielectric_dependent_pbe0": 6.125, "dielectric_dependent_pbe0_with_vibrations": 6.097}, "cations": {"Hf": {"anions_around": 6.125, "median_bond_angstrom": 2.102}, "Ta": {"anions_around": 5.438, "median_bond_angstrom": 1.924}}, "largest_force_left_ev_angstrom": 0.041, "structure_from_learned_potential": {"lattice_angstrom": [[11.575, 0.0, 0.0], [0.0, 11.575, 0.0], [0.0, 0.0, 11.575]], "sites_fractional": [["O", 0.0921, 0.4952, 0.9136], ["O", 0.2922, 0.4377, 0.7271], ["O", 0.6441, 0.2275, 0.2706], ["O", 0.8196, 0.215, 0.1286], ["O", 0.1798, 0.7347, 0.5621], ["O", 0.611, 0.3462, 0.0773], ["O", 0.6353, 0.8788, 0.6198], ["O", 0.3983, 0.0621, 0.5791], ["Ta", 0.0389, 0.8154, 0.5751], ["O", 0.4851, 0.165, 0.1271], ["Ta", 0.0105, 0.6005, 0.8086], ["O", 0.5969, 0.2179, 0.6316], ["O", 0.083, 0.9608, 0.6103], ["Ta", 0.0015, 0.8023, 0.0726], ["Ta", 0.2234, 0.5469, 0.9928], ["O", 0.4364, 0.9528, 0.241], ["Hf", 0.5882, 0.719, 0.5705], ["O", 0.4868, 0.7629, 0.4361], ["O", 0.4176, 0.3921, 0.1935], ["O", 0.1982, 0.952, 0.8224], ["Hf", 0.8386, 0.2498, 0.3004], ["Hf", 0.9923, 0.1927, 0.4937], ["Ta", 0.0244, 0.6799, 0.3157], ["O", 0.1453, 0.2899, 0.5556], ["O", 0.2362, 0.3168, 0.3461], ["O", 0.2591, 0.5122, 0.4866], ["Hf", 0.2826, 0.8591, 0.1926], ["O", 0.388, 0.8763, 0.7591], ["O", 0.863, 0.5486, 0.7911], ["O", 0.0122, 0.229, 0.2698], ["Hf", 0.3143, 0.6897, 0.4641], ["O", 0.3329, 0.1192, 0.8911], ["O", 0.7264, 0.0639, 0.7037], ["O", 0.0052, 0.8095, 0.413], ["O", 0.2217, 0.1219, 0.6715], ["O", 0.2804, 0.8141, 0.356], ["Hf", 0.1732, 0.1829, 0.256], ["O", 0.5269, 0.4482, 0.7343], ["O", 0.5852, 0.0501, 0.4194], ["Hf", 0.2812, 0.469, 0.2916], ["O", 0.0767, 0.9283, 0.0124], ["O", 0.8658, 0.848, 0.5985], ["O", 0.2323, 0.7045, 0.0351], ["Ta", 0.284, 0.1764, 0.5128], ["Ta", 0.7972, 0.9179, 0.7235], ["Hf", 0.4005, 0.5665, 0.7712], ["Hf", 0.2905, 0.8057, 0.8861], ["O", 0.6175, 0.8154, 0.0285], ["O", 0.453, 0.7001, 0.8875], ["O", 0.1076, 0.8018, 0.2005], ["Ta", 0.5196, 0.6961, 0.2786], ["O", 0.0645, 0.5111, 0.6706], ["Ta", 0.7017, 0.8827, 0.1452], ["Ta", 0.6182, 0.7139, 0.8925], ["O", 0.6243, 0.653, 0.7333], ["O", 0.2441, 0.6436, 0.8235], ["O", 0.6935, 0.6324, 0.4749], ["O", 0.1686, 0.6076, 0.3215], ["O", 0.3182, 0.9142, 0.0176], ["O", 0.9778, 0.1654, 0.6622], ["O", 0.4233, 0.7433, 0.1663], ["O", 0.8606, 0.1223, 0.4125], ["Ta", 0.347, 0.0347, 0.7532], ["Hf", 0.4029, 0.2983, 0.041], ["O", 0.7234, 0.3171, 0.8189], ["O", 0.9369, 0.6741, 0.181], ["O", 0.6693, 0.5733, 0.9346], ["O", 0.6033, 0.5765, 0.2133], ["O", 0.9053, 0.3388, 0.4572], ["Hf", 0.7048, 0.4799, 0.7749], ["O", 0.5632, 0.4088, 0.4186], ["O", 0.0163, 0.7353, 0.7197], ["O", 0.5137, 0.063, 0.7636], ["O", 0.148, 0.1171, 0.4268], ["O", 0.7669, 0.4176, 0.2992], ["O", 0.7152, 0.4393, 0.6045], ["O", 0.6614, 0.7995, 0.2725], ["Ta", 0.6664, 0.1945, 0.0939], ["O", 0.9966, 0.7023, 0.9446], ["O", 0.368, 0.1442, 0.3636], ["Hf", 0.7986, 0.4911, 0.4528], ["O", 0.2503, 0.2222, 0.0883], ["Ta", 0.1899, 0.4356, 0.6078], ["O", 0.9378, 0.5839, 0.4173], ["O", 0.8563, 0.8809, 0.1033], ["O", 0.36, 0.4642, 0.9502], ["O", 0.9324, 0.9706, 0.7963], ["O", 0.5053, 0.26, 0.8963], ["Ta", 0.4998, 0.0872, 0.2845], ["Hf", 0.2073, 0.0567, 0.0013], ["Ta", 0.0638, 0.0653, 0.7554], ["Hf", 0.5795, 0.0431, 0.5889], ["O", 0.6841, 0.1124, 0.9487], ["Hf", 0.5396, 0.3664, 0.5786], ["O", 0.4229, 0.6457, 0.6156], ["O", 0.2048, 0.4772, 0.1353], ["O", 0.2056, 0.0252, 0.1828], ["O", 0.6549, 0.0318, 0.176], ["O", 0.0893, 0.1385, 0.8942], ["Hf", 0.5902, 0.4085, 0.2486], ["O", 0.7381, 0.8196, 0.8378], ["Ta", 0.6221, 0.1887, 0.8171], ["O", 0.4063, 0.5846, 0.341], ["O", 0.3748, 0.3046, 0.5535]]}, "structure_after_r2scan": {"lattice_angstrom": [[11.367, 0.2, 0.16], [0.2, 11.855, -0.181], [0.16, -0.181, 11.578]], "sites_fractional": [["O", 0.0865, 0.4883, 0.8972], ["O", 0.3028, 0.4576, 0.7137], ["O", 0.6397, 0.2273, 0.276], ["O", 0.8298, 0.1921, 0.1476], ["O", 0.1806, 0.7269, 0.5593], ["O", 0.6433, 0.3421, 0.0855], ["O", 0.6322, 0.8856, 0.6137], ["O", 0.4006, 0.0532, 0.5854], ["Ta", 0.0416, 0.8152, 0.5757], ["O", 0.4918, 0.1718, 0.125], ["Ta", 0.0082, 0.5964, 0.7925], ["O", 0.594, 0.2202, 0.6291], ["O", 0.092, 0.9523, 0.6231], ["Ta", 0.022, 0.784, 0.0665], ["Ta", 0.2098, 0.5414, 0.9834], ["O", 0.4354, 0.9666, 0.2394], ["Hf", 0.59, 0.727, 0.567], ["O", 0.4961, 0.7541, 0.4252], ["O", 0.4161, 0.3895, 0.1802], ["O", 0.2004, 0.9563, 0.8292], ["Hf", 0.8288, 0.2456, 0.3161], ["Hf", 0.9896, 0.1977, 0.5035], ["Ta", 0.0332, 0.6855, 0.3138], ["O", 0.1453, 0.2844, 0.568], ["O", 0.2159, 0.3348, 0.3323], ["O", 0.2724, 0.5083, 0.473], ["Hf", 0.2842, 0.8718, 0.2082], ["O", 0.3953, 0.8761, 0.7758], ["O", 0.8611, 0.5455, 0.7658], ["O", 0.008, 0.2167, 0.2991], ["Hf", 0.317, 0.6888, 0.4522], ["O", 0.3347, 0.1147, 0.9081], ["O", 0.7289, 0.0669, 0.7004], ["O", 0.0028, 0.8114, 0.4154], ["O", 0.2227, 0.1186, 0.6893], ["O", 0.2855, 0.828, 0.3691], ["Hf", 0.1754, 0.185, 0.2697], ["O", 0.523, 0.4526, 0.7319], ["O", 0.5839, 0.0548, 0.4151], ["Hf", 0.2802, 0.4724, 0.279], ["O", 0.0855, 0.9118, 0.0062], ["O", 0.8657, 0.8585, 0.5954], ["O", 0.1991, 0.7026, 0.0289], ["Ta", 0.2816, 0.166, 0.5317], ["Ta", 0.7933, 0.9203, 0.7249], ["Hf", 0.4053, 0.587, 0.7555], ["Hf", 0.2774, 0.8081, 0.8964], ["O", 0.6228, 0.8142, 0.028], ["O", 0.4434, 0.6995, 0.8975], ["O", 0.1113, 0.8093, 0.2083], ["Ta", 0.5261, 0.6934, 0.2663], ["O", 0.0784, 0.5129, 0.655], ["Ta", 0.7096, 0.8798, 0.1429], ["Ta", 0.6112, 0.7164, 0.8911], ["O", 0.6022, 0.6542, 0.7291], ["O", 0.2425, 0.6462, 0.8232], ["O", 0.7079, 0.6354, 0.4857], ["O", 0.1861, 0.6245, 0.3244], ["O", 0.3155, 0.9087, 0.0271], ["O", 0.978, 0.16, 0.6712], ["O", 0.4218, 0.749, 0.165], ["O", 0.8436, 0.1364, 0.44], ["Ta", 0.3542, 0.0305, 0.7649], ["Hf", 0.3877, 0.2864, 0.0347], ["O", 0.7243, 0.3214, 0.8061], ["O", 0.9587, 0.6654, 0.1742], ["O", 0.671, 0.5785, 0.9236], ["O", 0.6137, 0.5693, 0.2054], ["O", 0.9104, 0.3455, 0.471], ["Hf", 0.7005, 0.4795, 0.7667], ["O", 0.535, 0.4018, 0.4139], ["O", 0.0047, 0.7312, 0.7106], ["O", 0.5172, 0.0706, 0.765], ["O", 0.1519, 0.1152, 0.4398], ["O", 0.7614, 0.4128, 0.3141], ["O", 0.7052, 0.4383, 0.5934], ["O", 0.6662, 0.7952, 0.2649], ["Ta", 0.678, 0.1896, 0.096], ["O", 0.9881, 0.694, 0.9316], ["O", 0.3619, 0.1552, 0.3668], ["Hf", 0.8132, 0.493, 0.4552], ["O", 0.2389, 0.2169, 0.0969], ["Ta", 0.2084, 0.4301, 0.5932], ["O", 0.9505, 0.5831, 0.4066], ["O", 0.8671, 0.8641, 0.1019], ["O", 0.3429, 0.4458, 0.9552], ["O", 0.9265, 0.9691, 0.8028], ["O", 0.5063, 0.2622, 0.8974], ["Ta", 0.5005, 0.097, 0.2834], ["Hf", 0.1995, 0.0527, 0.0099], ["Ta", 0.059, 0.061, 0.7649], ["Hf", 0.5853, 0.0485, 0.5841], ["O", 0.6982, 0.1238, 0.9407], ["Hf", 0.5362, 0.3667, 0.5757], ["O", 0.4201, 0.6569, 0.6026], ["O", 0.1879, 0.4912, 0.1328], ["O", 0.197, 0.0277, 0.1892], ["O", 0.6588, 0.0292, 0.1723], ["O", 0.077, 0.1311, 0.9083], ["Hf", 0.5862, 0.4093, 0.2471], ["O", 0.7252, 0.8168, 0.8242], ["Ta", 0.6289, 0.1942, 0.8124], ["O", 0.4119, 0.5852, 0.3229], ["O", 0.3651, 0.2986, 0.5618]]}, "run_times": ["r²SCAN and HSE06 on the channel's crystal in our DFT code (4 atoms): 11 s on 16 vCPUs (Intel Xeon).", "melt, quench and vibrations of the glass with PET-MAD, 6 runs (104 atoms): 1,534 to 1,599 s each on 4 vCPUs (AMD EPYC).", "r²SCAN relaxation of the glass in our DFT code, 6 runs (104 atoms): 231 to 659 s each on 16 vCPUs (AMD EPYC, Intel Xeon).", "levels of the glass in our DFT code, once with HSE06 and twice with dielectric-dependent PBE0, 6 runs (104 atoms): 315 to 992 s each on 16 vCPUs (AMD EPYC, Intel Xeon).", "melt and quench of the insulator on the channel with PET-MAD, 10 runs (281 atoms): 698 to 1,864 s each on 16 vCPUs (AMD EPYC, Intel Xeon).", "r²SCAN relaxation of the stack in our DFT code, 10 runs (371 atoms): 415 to 706 s each on 16 vCPUs (AMD EPYC, Intel Xeon)."]}